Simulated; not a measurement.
{"formula": "SrAlSiN3", "space_group": "P2_1", "property": "second-order optical susceptibility", "method": {"name": "r²SCAN perturbation theory to third order, for the electrons at low frequency with the ions held", "program": "The DFT code, with our own scripts for the figures over directions", "known_error": "In our tests on 17 crystals with gaps over 1.5 eV in r²SCAN, a main entry was typically 15% from the one measured with infrared light and at worst 3 times it, in NaNO₂, and small entries were far rougher."}, "notes": ["The response has local fields but no excitons, and keeps r²SCAN's own gap, which is about 3.9 eV on its k-mesh, though a mesh can miss the band edges.", "d is half of χ⁽²⁾, in Voigt's notation with x along a, y along b and z normal to both. Symmetry, and Kleinman's at low frequency, gives the entries that aren't listed, and all change sign in the inverted crystal.", "A powder's d is Kurtz and Perry's root mean square over orientations, which ignores phase matching. The largest d is a size, without its sign.", "Miller's ratio is the powder's d over the cube of the mean linear susceptibility.", "The remaining notes are on the crystal's structure and ground state.", "The gap in r²SCAN is typically 20 to 30% too narrow, by our tests."], "values": {"powder_d_pm_per_V": 2.17, "largest_d_with_pump_and_harmonic_polarised_alike_pm_per_V": 4.56, "light_polarised_for_that_d": "along b", "d_pm_per_V": {"d22": -4.56, "d16": 1.99, "d23": 1.46, "d14": 0.09}, "refractive_indices_for_light_polarised": {"at θ = 31° from z and φ = 0° from x": 2.1, "along b": 2.134, "at θ = 59° from z and φ = 180° from x": 2.169}, "miller_ratio_pm_per_V": 0.048}, "structure": {"cell": {"a": 5.692, "b": 5.16, "c": 5.725, "beta": 119.35}, "sites": [["Sr", "2a", 0.1835, 0, 0.1891], ["Al", "2a", 0.4737, 0.982, 0.8266], ["Si", "2a", 0.1708, 0.4875, 0.5277], ["N", "2a", 0.1386, 0.1572, 0.6033], ["N", "2a", 0.2831, 0.5005, 0.2996], ["N", "2a", 0.3825, 0.6331, 0.8354]], "relaxed_in": "r²SCAN", "starting_structure": "a calculated one from the Materials Project"}, "ground_state": {"method": "r²SCAN", "program": "dft", "energy_above_hull_meV_per_atom": 6, "magnetic_order": "none"}, "run_times": {"this_property": ["r²SCAN DFPT Raman tensors and χ⁽²⁾ with their ground state (12 atoms, 3×3×3 k-mesh, 4×4×4 k-mesh for the density and further k-points of its own for the field's response): 99 s on 16 vCPUs (Intel Xeon)."]}}